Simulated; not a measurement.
{"formula": "HgZnBr4", "space_group": "I4_1/a", "property": "band gap", "method": {"name": "HSE06, without phonons or spin–orbit coupling, but for the values that name the coupling", "program": "dft", "known_error": "In our tests on 31 oxides and halides of Zn, Cd, Ga, In, Ge, Sn or Sb, HSE06's gap was nearly always narrower than the measured one, by 0.55 eV on average."}, "notes": ["The change that spin–orbit coupling makes to the gap is from HSE06 made self-consistent with it."], "values": {"band_gap_eV": 3.04, "gap_type": "direct", "valence_top_at": "Γ", "conduction_bottom_at": "Γ", "least_direct_gap_eV": 3.04, "band_gap_with_spin_orbit_eV": 2.88, "least_direct_gap_with_spin_orbit_eV": 2.88}, "structure": {"origin_choice": 2, "cell": {"a": 5.678, "c": 22.62}, "sites": [["Hg", "4a", 0, 0.25, 0.125], ["Zn", "4b", 0, 0.25, 0.625], ["Br", "16f", 0.2278, 0.0135, 0.6929]], "relaxed_in": "r²SCAN+rVV10", "starting_structure": "a calculated one from the Alexandria database"}, "ground_state": {"method": "r²SCAN+rVV10", "program": "dft", "energy_above_hull_meV_per_atom": 21, "band_gap_eV": 2.26, "band_gap_with_spin_orbit_eV": 2.12, "magnetic_order": "none"}, "run_times": {"this_property": ["HSE06 single point with band energies (12 atoms, 25 k-points, bands at 4 k-points): 23 s on 16 vCPUs (Intel Xeon).", "HSE06 single point (12 atoms, 9 k-points): 13 s on 16 vCPUs (Intel Xeon).", "HSE06+SOC single point (12 atoms, 9 k-points): 36 s on 16 vCPUs (Intel Xeon).", "Together these used 19 vCPU-minutes."]}}